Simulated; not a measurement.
{"material": "amorphous SiO₂/largely crystalline HfO₂ with an oxide layer of 75% Ce and 25% Lu", "family": "dipole layers between amorphous silica and largely crystalline hafnia", "design": {"dopant": "Lu", "codopant": "Ce", "share": 75}, "added_cations_1e14_per_cm2": {"Ce": 5.44, "Lu": 1.81}, "method": "Learned potentials made this structure. NEP89 quenched the two films, and PET-MAD relaxed them, and then, with every mass set to 25 u, melted the middle of the stack at 5000 K, held it at 3200 K for 4.5 ps, cooled it to 1400 K in 9 ps and then to 100 K, and relaxed it. r²SCAN at 500 eV (PAW, Γ point, dipole correction) then relaxed it for up to 12 steps, towards 0.12 eV/Å. Atoms tagged 0 stayed where the potentials put them, and those tagged 2 moved as one body. The undoped stacks' and crystalline oxides' values were calculated beforehand in the DFT code, with the same PAW files. A threshold shift is the vacuum step of a blank, which is the same stack with a layer of HfO₂, less this stack's.", "check_against_measurements": "This method missed its check: for six elements, differences between mean shifts were 0.32 V off, where 0.25 was allowed and predicting no change gives 0.44. That supports a large change's direction, and not its size. The other quantities are unchecked. No measured shift was compared for Ce. No measured shift was compared for Lu.", "limits": "There is no silicon channel, gate metal or fixed charge, and the layer was put at the interface by hand. The potentials have no explicit long-range electrostatics. PET-MAD's energies favour large dipoles more than r²SCAN's do, so it probably exaggerates differences between layers. The slab's free faces can set its gap. The melt's height is fixed by an assumed volume for each oxide, which the added thickness mostly repeats.", "note": "This is one small glass. Its step scatters from glass to glass by 0.6 to 1.2 V, depending on the layer, so only the mean of many is a prediction. A state's shares are as the DFT code divides it among the atoms, and another division would give other shares.", "zero_of_the_shifts": "The blank only adds HfO₂ to HfO₂, which should shift nothing, yet its vacuum step lies 0.26 ± 0.05 V from that of the stack with no layer, for an unknown cause. So the zero of these shifts is unsure by about that much, and those from the blank were mostly more negative than the measured ones.", "threshold_shift_of_all_cells_V": {"mean": -0.427, "standard_error": 0.062, "cells": 127, "mean_from_the_stack_with_no_layer": -0.159}, "r2SCAN": {"vacuum_step_hafnia_less_silica_eV": -0.626, "slab_gap_eV": 1.04, "highest_filled_state_shares": {"Si": 0.0, "O": 0.95, "Hf": 0.04, "Ce": 0.0, "Lu": 0.0}, "lowest_empty_state_shares": {"Si": 0.0, "O": 0.03, "Hf": 0.0, "Ce": 0.97, "Lu": 0.0}, "threshold_shift_V": -1.158, "largest_force_left_eV_per_angstrom": 0.108, "dopants": {"Ce": {"effective_coordination_number": 4.76, "oxygen_bond_angstrom": 2.225, "share_of_its_oxygens_on_Si": 0.33, "share_of_its_oxygens_on_Hf": 0.58}, "Lu": {"effective_coordination_number": 5.05, "oxygen_bond_angstrom": 2.245, "share_of_its_oxygens_on_Si": 0.27, "share_of_its_oxygens_on_Hf": 0.64}}, "Si_O_Si_bridges": 43, "oxygens_on_one_Si": 10, "O_O_bonds": 0}, "structure_from_the_learned_potentials": {"cell_angstrom": [10.5, 10.5, 30.0], "elements": "Si Si Si O O Si O Si O O O O O Si O Si O Si O O O Si O O Si O O O O O Si Si Si O Si Si O Si O O O O Si O Si O O O O O Si Si O O O Si Si O O O Si O O Si O O O O O O O O O O Hf O Hf Hf Hf O O Hf O O O O O O Hf Hf O Hf Hf O O Hf Hf O O Hf Hf Hf O O O Hf O Hf O Hf Hf O O O O O Hf O O Hf O O O O O O O O O O Hf O O O O O Hf O O Hf O O O Hf Ce O Lu Ce O O O O O O O O O Lu Ce Ce O O O O Ce Ce O", "tags": "01111111100001010101110111110010001100111110011111000000000100001001011121112222112112211221212212122121211122121112112211112121121122212122222111111111111111111111111", "positions_angstrom": [[6.223, 4.49, 6.832], [5.901, 4.26, 9.879], [8.317, 2.786, 11.111], [2.392, 2.16, 11.239], [3.058, 4.905, 14.906], [1.261, 5.713, 11.122], [0.862, 5.074, 9.669], [4.472, 5.7, 14.663], [0.247, 5.768, 12.385], [4.187, 0.811, 6.182], [7.568, 8.087, 6.283], [6.368, 3.982, 8.36], [7.666, 4.291, 6.084], [5.096, 7.646, 12.772], [9.73, 7.758, 7.764], [2.979, 0.684, 11.625], [4.166, 2.169, 8.376], [8.525, 8.74, 11.574], [9.373, 4.705, 8.019], [8.41, 2.659, 12.726], [2.078, 9.926, 11.215], [3.019, 9.426, 14.044], [4.89, 8.663, 6.637], [8.538, 8.72, 13.215], [7.817, 7.562, 14.165], [5.883, 5.824, 10.144], [7.879, 7.416, 10.885], [7.393, 9.914, 11.231], [3.679, 10.112, 8.475], [10.27, 10.38, 7.492], [7.459, 0.104, 9.711], [9.988, 9.17, 8.506], [6.169, 7.696, 7.092], [6.127, 0.39, 8.657], [6.383, 7.315, 10.226], [3.374, 3.487, 11.407], [9.416, 6.224, 5.735], [9.2, 7.764, 6.23], [9.62, 3.425, 10.37], [2.49, 4.796, 11.633], [6.534, 7.116, 13.291], [9.556, 8.755, 18.522], [1.136, 8.739, 10.702], [8.571, 9.499, 9.183], [10.389, 3.931, 9.031], [5.269, 8.023, 11.204], [8.103, 1.509, 10.099], [6.968, 3.655, 10.898], [10.11, 8.889, 11.278], [0.947, 3.417, 20.728], [9.216, 4.729, 6.388], [3.746, 9.859, 6.855], [6.428, 7.874, 8.716], [5.076, 3.48, 6.227], [2.205, 9.547, 6.315], [0.645, 10.102, 6.159], [0.906, 2.618, 6.489], [0.977, 9.071, 9.126], [0.717, 1.18, 5.687], [4.407, 3.764, 10.206], [3.995, 2.358, 6.756], [5.842, 6.102, 6.794], [2.51, 2.918, 6.364], [4.596, 0.791, 9.138], [4.386, 0.694, 10.744], [0.59, 2.769, 8.109], [10.373, 3.712, 5.813], [1.739, 7.261, 10.876], [10.183, 8.895, 5.464], [1.05, 0.217, 17.217], [3.09, 0.435, 13.246], [4.265, 3.124, 12.69], [9.812, 4.696, 22.714], [8.128, 0.785, 20.847], [8.12, 4.814, 19.205], [1.116, 8.415, 20.014], [1.063, 0.561, 23.007], [6.312, 8.469, 24.104], [2.808, 3.222, 24.106], [6.312, 9.943, 22.715], [4.584, 3.291, 20.405], [9.844, 2.074, 20.354], [6.312, 1.97, 22.521], [9.902, 3.623, 18.578], [2.081, 2.22, 15.721], [4.56, 1.926, 24.479], [1.062, 1.931, 24.479], [6.607, 3.412, 18.538], [6.345, 2.304, 20.481], [9.812, 3.224, 24.106], [2.813, 9.946, 22.721], [9.775, 7.543, 20.357], [6.309, 3.221, 24.106], [4.184, 6.389, 13.189], [1.062, 7.179, 24.48], [9.815, 8.474, 24.108], [4.605, 10.077, 19.38], [2.812, 1.973, 22.521], [1.908, 8.319, 13.767], [4.562, 0.559, 23.006], [4.56, 5.807, 23.0], [8.084, 10.101, 18.976], [6.315, 7.219, 22.517], [4.565, 6.035, 20.753], [8.058, 1.926, 24.478], [2.898, 7.379, 20.332], [8.706, 6.268, 14.467], [2.683, 2.213, 20.418], [8.063, 7.176, 24.473], [1.061, 5.812, 23.004], [6.304, 7.36, 20.339], [1.058, 4.373, 24.533], [8.123, 3.39, 20.624], [5.923, 1.386, 15.015], [6.306, 0.902, 19.056], [4.56, 4.367, 24.527], [2.907, 0.914, 16.963], [1.096, 6.084, 20.914], [9.818, 1.975, 22.523], [2.813, 8.471, 24.106], [4.588, 0.843, 20.963], [6.44, 5.985, 18.817], [2.664, 6.06, 18.811], [7.952, 2.678, 16.016], [8.06, 4.368, 24.529], [8.044, 6.061, 20.856], [9.814, 9.946, 22.72], [8.012, 8.594, 20.501], [7.285, 8.51, 15.361], [6.311, 4.693, 22.714], [1.037, 4.816, 19.299], [0.816, 7.068, 16.222], [4.563, 7.174, 24.473], [2.811, 7.223, 22.519], [9.822, 7.225, 22.52], [2.517, 3.494, 18.764], [8.061, 5.808, 23.002], [1.016, 0.922, 20.866], [2.809, 4.695, 22.718], [8.062, 0.557, 23.006], [4.564, 9.616, 24.531], [8.06, 9.618, 24.532], [1.064, 9.621, 24.536], [6.33, 1.85, 17.128], [1.095, 8.67, 17.751], [6.212, 8.777, 18.682], [8.126, 4.106, 14.389], [0.852, 6.176, 14.455], [3.164, 9.791, 15.63], [9.379, 1.115, 18.622], [4.574, 8.913, 13.647], [3.292, 8.666, 18.482], [10.157, 4.048, 15.224], [4.702, 6.804, 15.842], [4.834, 0.128, 17.278], [4.468, 2.676, 16.913], [4.594, 8.561, 20.719], [4.476, 4.678, 18.831], [5.373, 8.684, 16.521], [10.263, 2.339, 16.524], [9.729, 0.808, 15.054], [9.806, 6.084, 18.96], [7.478, 0.099, 16.914], [3.028, 0.862, 18.972], [4.038, 2.815, 14.724], [7.847, 0.43, 14.693], [5.68, 4.583, 14.702]]}, "structure_after_r2SCAN": {"cell_angstrom": [10.5, 10.5, 30.0], "elements": "Si Si Si O O Si O Si O O O O O Si O Si O Si O O O Si O O Si O O O O O Si Si Si O Si Si O Si O O O O Si O Si O O O O O Si Si O O O Si Si O O O Si O O Si O O O O O O O O O O Hf O Hf Hf Hf O O Hf O O O O O O Hf Hf O Hf Hf O O Hf Hf O O Hf Hf Hf O O O Hf O Hf O Hf Hf O O O O O Hf O O Hf O O O O O O O O O O Hf O O O O O Hf O O Hf O O O Hf Ce O Lu Ce O O O O O O O O O Lu Ce Ce O O O O Ce Ce O", "tags": "01111111100001010101110111110010001100111110011111000000000100001001011121112222112112211221212212122121211122121112112211112121121122212122222111111111111111111111111", "positions_angstrom": [[6.223, 4.49, 6.832], [5.92, 4.267, 9.88], [8.333, 2.778, 11.081], [2.445, 2.174, 11.311], [3.25, 4.829, 14.902], [1.298, 5.713, 11.09], [0.898, 5.052, 9.651], [4.646, 5.642, 14.678], [0.266, 5.75, 12.334], [4.187, 0.811, 6.182], [7.568, 8.087, 6.283], [6.368, 3.982, 8.36], [7.666, 4.291, 6.084], [5.227, 7.613, 12.804], [9.73, 7.758, 7.764], [3.02, 0.679, 11.628], [4.166, 2.169, 8.376], [8.554, 8.733, 11.546], [9.373, 4.705, 8.019], [8.473, 2.606, 12.687], [2.082, 9.954, 11.212], [3.174, 9.39, 14.023], [4.89, 8.663, 6.637], [8.598, 8.732, 13.193], [7.93, 7.582, 14.185], [5.874, 5.829, 10.149], [7.913, 7.404, 10.864], [7.425, 9.916, 11.235], [3.679, 10.112, 8.475], [10.27, 10.38, 7.492], [7.454, 0.102, 9.706], [9.988, 9.17, 8.506], [6.169, 7.696, 7.092], [6.127, 0.39, 8.657], [6.407, 7.307, 10.222], [3.426, 3.508, 11.406], [9.416, 6.224, 5.735], [9.2, 7.764, 6.23], [9.645, 3.404, 10.364], [2.537, 4.818, 11.64], [6.668, 7.081, 13.31], [9.846, 8.908, 18.366], [1.166, 8.743, 10.696], [8.571, 9.499, 9.183], [10.389, 3.931, 9.031], [5.337, 8.023, 11.242], [8.075, 1.521, 10.07], [7.013, 3.696, 10.9], [10.138, 8.882, 11.266], [1.248, 3.616, 20.563], [9.216, 4.729, 6.388], [3.746, 9.859, 6.855], [6.428, 7.874, 8.716], [5.076, 3.48, 6.227], [2.205, 9.547, 6.315], [0.645, 10.102, 6.159], [0.906, 2.618, 6.489], [0.977, 9.071, 9.126], [0.717, 1.18, 5.687], [4.426, 3.756, 10.173], [3.995, 2.358, 6.756], [5.842, 6.102, 6.794], [2.51, 2.918, 6.364], [4.596, 0.791, 9.138], [4.413, 0.689, 10.742], [0.59, 2.769, 8.109], [10.373, 3.712, 5.813], [1.773, 7.262, 10.842], [10.183, 8.895, 5.464], [1.3, 0.233, 17.187], [3.238, 0.392, 13.231], [4.4, 3.185, 12.634], [10.129, 4.904, 22.557], [8.444, 0.98, 20.677], [8.426, 4.994, 19.029], [1.425, 8.578, 19.817], [1.38, 0.769, 22.85], [6.629, 8.678, 23.947], [3.125, 3.431, 23.949], [6.629, 10.151, 22.558], [4.914, 3.485, 20.258], [10.168, 2.256, 20.217], [6.628, 2.179, 22.364], [10.231, 3.789, 18.37], [2.263, 2.222, 15.699], [4.877, 2.134, 24.322], [1.379, 2.139, 24.322], [6.891, 3.583, 18.352], [6.659, 2.486, 20.323], [10.129, 3.433, 23.95], [3.13, 10.154, 22.564], [10.072, 7.714, 20.216], [6.626, 3.43, 23.949], [4.318, 6.358, 13.226], [1.379, 7.387, 24.323], [10.132, 8.682, 23.951], [4.936, 10.265, 19.255], [3.129, 2.182, 22.364], [2.07, 8.301, 13.721], [4.878, 0.768, 22.849], [4.876, 6.016, 22.843], [8.398, 10.259, 18.836], [6.632, 7.428, 22.36], [4.865, 6.23, 20.572], [8.375, 2.135, 24.32], [3.19, 7.565, 20.202], [8.849, 6.319, 14.498], [3.002, 2.422, 20.275], [8.38, 7.385, 24.316], [1.378, 6.021, 22.846], [6.619, 7.547, 20.2], [1.375, 4.582, 24.376], [8.438, 3.586, 20.439], [6.189, 1.459, 14.886], [6.616, 1.063, 18.889], [4.877, 4.576, 24.37], [3.144, 0.914, 16.894], [1.412, 6.27, 20.75], [10.135, 2.184, 22.366], [3.13, 8.68, 23.949], [4.939, 1.048, 20.807], [6.756, 6.178, 18.664], [2.93, 6.296, 18.638], [8.224, 2.782, 15.895], [8.377, 4.577, 24.372], [8.359, 6.256, 20.683], [10.131, 10.154, 22.562], [8.318, 8.791, 20.367], [7.397, 8.533, 15.377], [6.628, 4.901, 22.557], [1.346, 4.999, 19.131], [1.043, 6.961, 16.166], [4.88, 7.383, 24.316], [3.128, 7.431, 22.362], [10.139, 7.433, 22.363], [2.859, 3.707, 18.641], [8.378, 6.016, 22.845], [1.328, 1.121, 20.704], [3.126, 4.904, 22.561], [8.378, 0.766, 22.849], [4.881, 9.824, 24.374], [8.377, 9.826, 24.375], [1.381, 9.83, 24.379], [6.607, 1.975, 16.984], [1.363, 8.65, 17.552], [6.515, 8.942, 18.552], [8.317, 4.162, 14.28], [1.026, 6.017, 14.404], [3.3, 9.742, 15.614], [9.702, 1.286, 18.47], [4.748, 8.877, 13.715], [3.649, 8.845, 18.267], [10.401, 4.118, 15.018], [4.86, 6.714, 15.894], [5.141, 0.216, 17.098], [4.702, 2.69, 16.778], [4.883, 8.758, 20.575], [4.789, 4.897, 18.709], [5.458, 8.66, 16.513], [10.506, 2.339, 16.448], [9.988, 0.866, 14.922], [10.116, 6.262, 18.808], [7.849, 0.274, 16.761], [3.343, 1.024, 18.864], [4.265, 2.758, 14.644], [8.082, 0.457, 14.58], [5.883, 4.565, 14.664]]}, "run_times": ["melt and quench of 2 cells with the learned potential PET-MAD, 64 runs (167 atoms): 2,022 to 11,481 s each on 4 vCPUs (AMD EPYC, Intel Xeon).", "r²SCAN relaxation, 128 runs (167 atoms): 419 to 11,751 s each on 16 vCPUs (AMD EPYC, Intel Xeon).", "HSE06 single point, 4 runs (167 atoms): 603 to 1,278 s each on 16 vCPUs (AMD EPYC, Intel Xeon)."]}